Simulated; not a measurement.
{"formula": "La2Rh3Ge5", "space_group": "Ibam", "property": "electric field gradients and quadrupole couplings", "method": {"name": "r²SCAN", "program": "dft", "known_error": "In our tests on 74 crystals, none a known magnet or with a U, 83 quadrupole couplings lay typically 10% from the measured ones, but small ones can be far off, and in four salts with nearly degenerate d orbitals Fe's Mössbauer splittings were mostly 1.6 to 3 times too large."}, "notes": ["The gradients are for atoms at rest. Vzz is the tensor's principal value of largest size. A coupling is the size of eQVzz/h, for the isotope's tabulated quadrupole moment Q (Stone, IAEA, INDC(NDS)-0833, 2021). A site's number counts its element's sites in the structure's order.", "The gradients are those of the magnetic state, whose order, uneven filling of the orbitals or slight distortion can give a site a gradient or an asymmetry that the structure's symmetry forbids. Where it makes a site's atoms differ, the largest is given. An NQR line leaves out the hyperfine field of that order, which would split it."], "caution": "The crystal's structure or ground state is in some doubt; see the notes after the results.", "values": {"sites": {"La": {"Vzz_1e21_V_per_m2": -2.31, "asymmetry": 0.63, "Vzz_axis": "towards a neighbouring Rh", "isotope": "139La", "quadrupole_coupling_size_MHz": 11.5, "highest_NQR_line_MHz": 2.36}, "Rh1": {"Vzz_1e21_V_per_m2": -4.06, "asymmetry": 0.26}, "Rh2": {"Vzz_1e21_V_per_m2": -3.06, "asymmetry": 0.69}, "Ge1": {"Vzz_1e21_V_per_m2": 7.23, "asymmetry": 0.18, "isotope": "73Ge", "quadrupole_coupling_size_MHz": 34.2, "highest_NQR_line_MHz": 5.69}, "Ge2": {"Vzz_1e21_V_per_m2": -8.85, "asymmetry": 0.77, "isotope": "73Ge", "quadrupole_coupling_size_MHz": 41.9, "highest_NQR_line_MHz": 6.64}, "Ge3": {"Vzz_1e21_V_per_m2": -10.1, "asymmetry": 0.09, "isotope": "73Ge", "quadrupole_coupling_size_MHz": 47.7, "highest_NQR_line_MHz": 7.94}}}, "structure": {"cell": {"a": 10.168, "b": 12.177, "c": 6.091}, "sites": [["La", "8j", 0.232, 0.3679, 0], ["Rh", "4a", 0, 0, 0.25], ["Rh", "8j", 0.1085, 0.6397, 0], ["Ge", "4b", 0.5, 0, 0.25], ["Ge", "8g", 0, 0.2258, 0.25], ["Ge", "8j", 0.1553, 0.1013, 0]], "relaxed_in": "r²SCAN", "starting_structure": "a calculated one from the Materials Project"}, "ground_state": {"method": "r²SCAN", "program": "dft", "energy_above_hull_meV_per_atom": 0, "magnetic_order": "antiferromagnetic", "kind_of_order_is_decided_in_this_method": false}, "notes_on_the_results": {"notes": ["At Rh1, Rh2, Ge1, Ge2 and Ge3, a coarser mesh of k-points may change the gradient by up to a quarter, or by 0.04 × 10²¹ V/m² where it is small.", "The remaining notes are on the crystal's structure and ground state.", "The magnetic order is undecided, since the lowest states are too close to rank with confidence. Only some starts reach its moments, and DFT often gives such a metal moments that the real one lacks, so this one's may not be real."]}, "run_times": {"this_property": ["r²SCAN single point with electric field gradients, 2 runs (40 atoms, spin-polarised): 3.5 min (80 k-points) and 8.9 min (160 k-points) on 16 vCPUs (AMD EPYC)."]}}